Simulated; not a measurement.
{"formula": "Li3NiCo2O6", "space_group": "C2/m", "property": "refractive index and optical absorption", "method": {"name": "r²SCAN+U by independent particles, moved to HSE06's gap, without excitons, local fields, phonons or spin–orbit coupling", "program": "dft", "known_error": "In our test on pyrite, in which so large a shift was set by d levels, this method put the edge of absorption over 1 eV too high."}, "notes": ["HSE06 can hold up moments and open a false gap in a compound that is really a metal, as many with one d electron or a mixed valence are.", "The onsets share the error of HSE06's gap. In our tests on 44 magnetic insulators of 3d metals, HSE06 missed the measured gap, mostly an edge of absorption, by 0.7 eV on average, and was usually too wide.", "Coordinates of k are in the reciprocal axes of the conventional cell.", "The remaining notes are on the crystal's structure and ground state.", "In our tests on oxides, the gap in r²SCAN with a U missed measured ones by 0.5 eV on average, and was about as often too wide as too narrow.", "r²SCAN+U can choose the wrong magnetic order, or give one to a crystal that really has none."], "caution": "Some of these results are doubtful; see the notes after them.", "structure": {"cell": {"a": 12.619, "b": 2.8, "c": 5.675, "beta": 103.72}, "sites": [["Li", "2c", 0, 0, 0.5], ["Li", "4i", 0.328, 0, 0.159], ["Ni", "2a", 0, 0, 0], ["Co", "4i", 0.3308, 0, 0.6679], ["O", "4i", 0.1672, 0, 0.1028], ["O", "4i", 0.1741, 0, 0.5658], ["O", "4i", 0.4877, 0, 0.7648]], "relaxed_in": "r²SCAN+U (U = 2.4 eV on Ni and 2.3 eV on Co)", "starting_structure": "a calculated one from the Materials Project"}, "values": {"refractive_index_at_long_wavelengths": 2.32, "electronic_permittivity": 5.37, "refractive_index_at_589_nm": 2.57, "refractive_index_at_589_nm_by_polarisation": {"at 23° from a": 2.17, "at 37° from c": 2.7, "along b": 2.79}, "birefringence_at_long_wavelengths": 0.349, "birefringence_at_589_nm": 0.613, "abbe_number": null, "onset_of_direct_absorption_at_1_per_μm_eV": 1.89, "onset_above_band_gap_eV": 0.19, "onset_of_direct_absorption_at_10_per_μm_eV": 2.62, "direct_absorption_at_589_nm_per_μm": 3.8, "efficiency_of_an_ideal_solar_cell_0.5_μm_thick_by_direct_absorption_percent": 21.1}, "ground_state": {"method": "r²SCAN+U", "program": "dft", "energy_above_hull_meV_per_atom": 12, "magnetic_order": "ferromagnetic", "kind_of_order_is_decided_in_this_method": false}, "notes_on_the_results": {"notes": ["The shift to HSE06's gap, of 1.57 eV, is probably set by d or f levels. It would then be false for the other transitions, and this spectrum far from the real one.", "Every transition is moved up by 1.57 eV, which makes the least direct gap 1.87 eV, as in HSE06. The band gap in HSE06 is 1.71 eV, and without phonons nothing is absorbed between the two.", "The transition across r²SCAN+U's least direct gap, at a point near k = (1, 0.27, −0.5), is weak: its Kane energy 2|p|²/m is 0.01 eV, as a mean over polarisations. No transition at that point up to 3.0 eV higher has a mean Kane energy of 1 eV.", "Some polarisation reaches 1 per μm at 1.87 eV, and at 2.03 eV all of them do, a spread of 0.15 eV. The first polarisation lies nearly perpendicular to the ab plane and the last nearly perpendicular to the bc plane, 73° apart.", "Up to 9 eV, the mean ε₂, smoothed by 0.1 eV, has peaks of 2.2 at 2.8 eV, 2.0 at 3.5 eV, 7.3 at 5.6 eV and 6.7 at 6.4 eV.", "Light of 589 nm lies above the direct gap, so the index there is the real part of a complex one, which we haven't tested and which can change fast with the wavelength. The mean index rises by 0.0807 from 656 to 486 nm, for an Abbe number of 19.3, which doesn't count, since the crystal absorbs at or near those wavelengths.", "Sunlight (AM1.5G) offers 22.3 mA/cm² above the band gap of 1.71 eV, of which a film 500 nm thick on a mirror, with no reflection at its front, absorbs 16.4 by direct transitions. With only the radiative loss of a perfect absorber with that gap, a film's efficiency would be 21.1%. That is as uncertain as the absorption near the edge.", "The shift exceeds the gap that it corrects, so the strength of the absorption near the edge is uncertain. Where that absorption is strong, the index is uncertain too, even at long wavelengths. In a magnet one shift for all transitions is crude, and those within an ion's own shell, which colour many such crystals, are missing.", "If this gap lies between the filled and the empty d levels of Co, HSE06 may overstate it, since in pyrite it sets such levels over 1 eV farther apart than GW does (Zhang and Jiang, 2021, Front. Chem. 9, 747972). The onsets would then be too high, and the index too low.", "The remaining notes are on the crystal's structure and ground state.", "The crystal's relaxation began in space group C2/m with 24 atoms in the primitive cell, and ended within 0.03 Å of a smaller cell in that group.", "Another structure of this formula, one from the Materials Project in space group P-1, lies 7 meV per atom below the crystal.", "The magnetic order is undecided, since the lowest states are too close to rank with confidence.", "The gap depends on the order: in r²SCAN+U and on the same k-points, another state, with opposed spins and no net moment, has a gap that is 0.30 eV wider."]}, "run_times": {"this_property": ["HSE06 single point with band energies (12 atoms, 80 k-points, bands at 8 k-points, spin-polarised): 34 s on 16 vCPUs (Intel Xeon).", "r²SCAN+U single point with independent-particle optics (12 atoms, 450 k-points, 91 bands, k·p interpolation between the k-points, spin-polarised): 24 s on 16 vCPUs (AMD EPYC).", "r²SCAN+U single point with independent-particle optics (12 atoms, 450 k-points, 1 k-point for the optics, 29 empty bands, spin-polarised): 72 s on 16 vCPUs (Intel Xeon).", "Together these used 35 vCPU-minutes."]}}